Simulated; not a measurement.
{"formula": "HfTi2Ge", "space_group": "Cmcm", "property": "electric field gradients and quadrupole couplings", "method": {"name": "r²SCAN", "program": "dft", "known_error": "In our tests on 74 crystals, none a known magnet or with a U, 83 quadrupole couplings lay typically 10% from the measured ones, but small ones can be far off, and in four salts with nearly degenerate d orbitals Fe's Mössbauer splittings were mostly 1.6 to 3 times too large."}, "notes": ["The gradients are for atoms at rest. Vzz is the tensor's principal value of largest size. A coupling is the size of eQVzz/h, for the isotope's tabulated quadrupole moment Q (Stone, IAEA, INDC(NDS)-0833, 2021). A site's number counts its element's sites in the structure's order.", "Spin–orbit coupling is left out, which can move the gradients at and beside Hf. In our tests it moved some heavy elements' by next to nothing, and Bi's in Bi₂Se₃ by over half.", "The gradients are those of the magnetic state, whose order, uneven filling of the orbitals or slight distortion can give a site a gradient or an asymmetry that the structure's symmetry forbids. Where it makes a site's atoms differ, the largest is given. An NQR line leaves out the hyperfine field of that order, which would split it."], "caution": "Some of these results are doubtful; see the notes after them.", "values": {"sites": {"Hf": {"Vzz_1e21_V_per_m2": -14.5, "asymmetry": 0.04, "isotope": "177Hf", "quadrupole_coupling_size_MHz": 1180, "highest_NQR_line_MHz": 253}, "Ti1": {"Vzz_1e21_V_per_m2": -3.04, "asymmetry": 0.1, "Vzz_axis": "along b", "isotope": "49Ti", "quadrupole_coupling_size_MHz": 18.2, "highest_NQR_line_MHz": 3.89}, "Ti2": {"Vzz_1e21_V_per_m2": -2.69, "asymmetry": 0.2, "Vzz_axis": "along b", "isotope": "49Ti", "quadrupole_coupling_size_MHz": 16.1, "highest_NQR_line_MHz": 3.43}, "Ge": {"Vzz_1e21_V_per_m2": -1.28, "asymmetry": 0.36, "isotope": "73Ge", "quadrupole_coupling_size_MHz": 6.06, "highest_NQR_line_MHz": 1.0}}}, "structure": {"cell": {"a": 3.831, "b": 19.346, "c": 3.819}, "sites": [["Hf", "4c", 0, 0.1966, 0.25], ["Ti", "4c", 0, 0.5574, 0.25], ["Ti", "4c", 0, 0.941, 0.25], ["Ge", "4c", 0, 0.3397, 0.25]], "relaxed_in": "r²SCAN", "starting_structure": "a calculated one from the Alexandria database"}, "ground_state": {"method": "r²SCAN", "program": "dft", "energy_above_hull_meV_per_atom": 4, "magnetic_order": "antiferromagnetic"}, "notes_on_the_results": {"notes": ["At Hf and Ge, a coarser mesh of k-points may change the gradient by up to a quarter, or by 0.04 × 10²¹ V/m² where it is small.", "The remaining notes are on the crystal's structure and ground state.", "Only some starts reach its moments, and DFT often gives such a metal moments that the real one lacks, so this one's may not be real."]}, "run_times": {"this_property": ["r²SCAN single point with electric field gradients, 2 runs (16 atoms, spin-polarised): 83 s (324 k-points) and 3.0 min (676 k-points) on 16 vCPUs (AMD EPYC)."]}}